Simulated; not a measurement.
{"property": "migration barrier, by several methods", "host": "AlN", "host_structure": "wurtzite", "defect": "interstitial He", "charge": 0, "unpaired_electrons": 0, "definition": "The highest point of the lowest path that was found on which the guest can travel without end in at least one direction, counted from the defect's lowest form (a form is a relaxed local minimum), at a fixed charge and spin. As for diffusion in equilibrium, the path needn't pass through that form, though a guest that starts there has to get out of it first. The guest may take a host atom's site while that atom stays beside it (within 3.3 Å for the lowest form, unless the path has a lower one, and about 4.7 Å on the way, or 0.3 Å more in the larger cell). It leaves out the energy to form the defect, and any trapping at others. That path is r²SCAN's, for travel along [0 0 1]. Only this charge was tried. It needn't be the stable one at a given Fermi level.", "in_every_method": "The structures are r²SCAN's, in fixed supercells on the host's r²SCAN lattice, and the other methods' values are at those. A method shares the doubts of those that it builds on. There is no zero-point, thermal or spin–orbit term, and the two functionals have no added dispersion term. The values are for supercells with no spin polarisation, and a state with opposite moments on two parts of the defect can be lower.", "check_against_measurements": "Only the two functionals were set against measurements of anything like this defect. The search can miss a lower form or path, which no later method would mend, and a measured barrier can include trapping or be along a harder direction.", "methods": [{"method": "r²SCAN", "program": "dft", "how": "Plane-wave PAW DFT, on the host's r²SCAN lattice, with the supercell fixed and all atoms free. Forms were relaxed from many starts and joined by climbing-image elastic bands, in r²SCAN at 420 eV, in 96 sites with one mean-value k-point. The search then went on from its low forms and hops in 300 sites with the Γ point. In all it took 42 relaxations and 18 bands in r²SCAN. r²SCAN's barrier is from single points on the deciding structures, at 520 eV with one mean-value k-point. Those runs were made earlier, and aren't among the times below.", "known_error": "It missed 10 loosely measured barriers of interstitials, most in nitrides, by 0.43 eV on average (at worst 1.15 too low).", "barrier_eV": 1.76}, {"method": "HSE06", "program": "dft", "how": "r²SCAN's value, plus the change from r²SCAN to HSE06 in self-consistent single points, in 96 sites at 520 eV with one mean-value k-point.", "known_error": "With its own structures it did about as well as r²SCAN on those.", "barrier_eV": 1.74}, {"method": "RPA+ on r²SCAN's orbitals", "program": "dft", "how": "r²SCAN's value, plus the change from r²SCAN to exact exchange with random-phase correlation and a local short-range correction, evaluated once on r²SCAN's orbitals. That is for the whole cell of 96 sites at 500 eV, without the cores' correlation, at the one k-point (½, ½, 0).", "known_error": "It wasn't checked on this sort of defect, and was no nearer than r²SCAN to other guests' measured barriers. Another k-point moved its change by up to 0.24 eV in a test with a small gap, and by 0.03 or less in four others.", "barrier_eV": 1.78, "each_run_with_its_scf": ["5.7 minutes on 32 vCPUs, with 16 GiB", "7.9 minutes on 32 vCPUs, with 16 GiB"]}, {"method": "RPA+ on HSE06's orbitals", "program": "dft", "how": "HSE06's value, plus the change from HSE06 to exact exchange with random-phase correlation and a local short-range correction, evaluated once on HSE06's orbitals. That is for the whole cell of 96 sites at 500 eV, without the cores' correlation, at the one k-point (½, ½, 0).", "known_error": "It wasn't checked on this sort of defect, and was no nearer than r²SCAN to other guests' measured barriers. Other k-points moved its change by up to 0.05 eV in five hops in Si and Ge.", "barrier_eV": 1.79, "each_run_with_its_scf": ["8.8 minutes on 32 vCPUs, with 21 GiB", "11.1 minutes on 32 vCPUs, with 21 GiB"]}, {"method": "CCSD(T) embedded in RPA+", "program": "dft", "how": "The value in RPA+ on HSE06's orbitals, plus the change when coupled cluster with singles, doubles and perturbative triples replaces it for 50 electrons on and around 1 He, 6 N and 6 Al, in the same cell and at the same k-point. It keeps about 8 to 11 virtual natural orbitals for each occupied one, with an MP2 correction for more. The rest of the crystal stays in RPA+.", "known_error": "It wasn't checked on this sort of defect, and was no nearer than r²SCAN to other guests' measured barriers. A larger region or more virtual orbitals moved it by up to 0.03 eV in five simple closed-shell hops.", "barrier_eV": 1.79, "each_run_with_its_scf_and_rpa": ["23.6 minutes on 32 vCPUs, with 38 GiB", "24.8 minutes on 32 vCPUs, with 39 GiB"]}], "warnings_in_those_runs": {"correlation_precision": "With these settings, the correlated method runs partly below double precision."}, "structures": {"about": "r²SCAN's places in the smaller cell, in Å, of the atoms near the change, at the minimum and then at the saddle, where like atoms are paired by nearness. The saddle needn't lie beside the minimum, so the arrows needn't show a single hop, and an atom's periodic image may be nearer to the guest than the place that is shown. A star marks CCSD(T)'s region.", "unit_cell_ang": [[3.107, 0.0, 0.0], [-1.553, 2.69, 0.0], [0.0, 0.0, 4.978]], "supercell_ang": [[0.0, 0.0, 9.957], [0.0, 10.762, 0.0], [-9.32, 5.381, 0.0]], "atoms": ["He* 0.00 0.00 0.00 → 0.00 0.00 1.21", "N* 1.57 0.91 1.14 → 1.65 0.95 1.13", "N* -1.57 0.91 1.14 → -1.65 0.95 1.13", "N* 0.00 -1.82 1.14 → 0.00 -1.90 1.13", "Al* 0.00 1.81 1.73 → 0.00 1.85 1.71", "Al* 1.56 -0.90 1.73 → 1.60 -0.92 1.71", "Al* -1.56 -0.90 1.73 → -1.60 -0.92 1.71", "Al* 0.00 -1.83 -0.79 → 0.00 -1.82 -0.76", "Al* 1.59 0.92 -0.79 → 1.58 0.91 -0.76", "Al* -1.59 0.92 -0.79 → -1.58 0.91 -0.76", "N* 1.56 -0.90 -1.37 → 1.55 -0.89 -1.34", "N* -1.56 -0.90 -1.37 → -1.55 -0.89 -1.34", "N* 0.00 1.81 -1.37 → 0.00 1.79 -1.34", "N 0.00 1.80 3.62 → 0.00 1.79 3.61", "N 1.55 -0.90 3.62 → 1.55 -0.90 3.61", "N -1.55 -0.90 3.62 → -1.55 -0.90 3.61"]}, "run_times": ["r²SCAN single point, in the DFT code, 2 runs (97 atoms): 8 to 9 s each on 16 vCPUs (AMD EPYC).", "HSE06 single point, in the DFT code, 2 runs (97 atoms): 38 to 52 s each on 16 vCPUs (AMD EPYC).", "RPA+ single point on r²SCAN's orbitals, in the DFT code, 2 runs (97 atoms): 340 to 476 s each on 32 vCPUs (AMD EPYC).", "RPA+ single point on HSE06's orbitals, in the DFT code, 2 runs (97 atoms): 531 to 666 s each on 32 vCPUs (AMD EPYC).", "CCSD(T) within RPA+ single point on HSE06's orbitals, in the DFT code, 2 runs (97 atoms): 1,417 to 1,488 s each on 32 vCPUs (AMD EPYC)."]}